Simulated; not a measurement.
{"formula": "SrIn4", "space_group": "C2/m", "property": "relaxed structure and formation energy", "method": {"name": "r²SCAN", "program": "dft", "known_error": "On alloys and other crystals with few anions or none in our tests, it missed measured formation enthalpies by 0.05 eV per atom and volumes by 1.5% on average."}, "notes": ["A learned potential took the relaxation's first steps, and DFT finished it. No distortion of lower symmetry was looked for, except any that an order of spins or orbitals brings, so the crystal may be unstable against one.", "The hull is built from a list of measured and predicted phases of these elements, in the same method. Most of those were relaxed by a learned potential and then loosely by DFT, which in a few left the potential's cell as it was.", "The states at the Fermi level are averaged over about 0.1 eV.", "A label such as In1 counts that element's sites, in the structure's order.", "The formation energy is relative to fcc Sr (ferromagnetic in r²SCAN, unlike the real metal; the moments lower it by about 8 meV per atom) and tetragonal In."], "values": {"formation_energy_eV_per_atom": -0.405, "energy_above_hull_meV_per_atom": 0, "cohesive_energy_eV_per_atom": 2.68, "band_gap_eV": 0.0, "states_at_fermi_level_per_eV_per_atom": 0.32, "unenhanced_sommerfeld_coefficient_mJ_per_K2_per_mol_of_atoms": 0.76, "density_g_per_cm3": 6.38, "volume_Å3_per_atom": 28.46, "magnetic_order": "none", "dimensions_of_bonding": 3, "is_polar": false, "nearest_neighbours_Å": {"In–In": 2.88, "Sr–In": 3.5}, "neighbours": {"Sr": "15 In at 3.50 to 4.00 Å", "In1": "5 In at 2.94 to 3.45 Å and 3 Sr (1 at 3.50 and 2 at 3.57 Å)", "In2": "4 In (2 at 2.94, 1 at 2.96 and 1 at 3.08 Å) and 4 Sr (1 at 3.50, 2 at 3.61 and 1 at 3.73 Å) [2 more In at 3.71 Å]", "In3": "5 In at 2.93 to 3.28 Å and 3 Sr (2 at 3.65 and 1 at 3.91 Å) [4 more In at 3.86 to 3.93 Å]", "In4": "5 In at 2.88 to 3.08 Å and 5 Sr (2 at 3.63, 2 at 3.70 and 1 at 4.00 Å)"}, "lowest_mixture_of_other_formulas": [{"formula": "Sr3In11", "space_group": "Immm", "share_of_atoms": 0.8, "formation_energy_eV_per_atom": -0.42, "structure_is_from": "the Materials Project"}, {"formula": "SrIn6", "space_group": "P4/nbm", "share_of_atoms": 0.2, "formation_energy_eV_per_atom": -0.297, "structure_is_from": "Alexandria"}], "energy_above_that_mixture_meV_per_atom": -10}, "structure": {"cell": {"a": 12.276, "b": 5.116, "c": 9.96, "beta": 114.48}, "sites": [["Sr", "4i", 0.159, 0, 0.2102], ["In", "4i", 0.1536, 0, 0.5593], ["In", "4i", 0.1644, 0, 0.8616], ["In", "4i", 0.4316, 0, 0.5951], ["In", "4i", 0.4286, 0, 0.0841]], "relaxed_in": "r²SCAN", "before_relaxation": {"source": "a calculated one from the Materials Project", "space_group": "C2/m", "cell": {"a": 12.511, "b": 5.054, "c": 9.967, "beta": 114.63}, "sites": [["Sr", "4i", 0.1551, 0, 0.2109], ["In", "4i", 0.1564, 0, 0.5623], ["In", "4i", 0.1688, 0, 0.8656], ["In", "4i", 0.4302, 0, 0.5922], ["In", "4i", 0.4306, 0, 0.0859]]}}, "notes_on_the_results": {"notes": ["Another structure of this formula, one from the Materials Project in space group I4/mmm, lies 2 meV per atom below the crystal, which counts as a tie, and its volume is about 3% larger.", "The relaxed crystal is itself among the listed phases, one from the Materials Project, and the Materials Project or the COD lists a sample in its space group.", "No moments survive from a start with parallel spins."]}, "run_times": {"relaxation_and_ground_state": ["r²SCAN single point, 2 runs (10 atoms): 21 s (120 k-points, light settings) and 34 s (30 k-points, spin-polarised) on 4 vCPUs (AMD EPYC).", "r²SCAN single point, 2 runs (10 atoms): 8 s (120 k-points, spin-polarised, light settings) and 12 s (375 k-points) on 16 vCPUs (AMD EPYC).", "r²SCAN relaxation (10 atoms, 144 k-points, 5 steps): 44 s on 16 vCPUs (Intel Xeon).", "r²SCAN single point with band energies (10 atoms, 192 k-points, bands at 252 k-points): 30 s on 16 vCPUs (AMD EPYC).", "Together these used 29 vCPU-minutes."]}}